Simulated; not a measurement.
{"formula": "C8H10BaN2O7", "space_group": "C2/c", "property": "electric field gradients and quadrupole couplings", "method": {"name": "r²SCAN+rVV10", "program": "dft", "known_error": "In our tests on 74 crystals, 83 quadrupole couplings of various elements lay typically 10% from the measured ones, and within 25% four times in five, though small ones can be far off."}, "notes": ["The gradients are for atoms at rest. Vzz is the tensor's principal value of largest size. A coupling is the size of eQVzz/h, for the isotope's tabulated quadrupole moment Q (Stone, IAEA, INDC(NDS)-0833, 2021). A site's number counts its element's sites in the structure's order.", "Our tests had no ²H, and no ¹⁴N in a molecule. Where water or a CH₃, NH₃ or NH₄ group turns, a measured coupling is an average, and can be far smaller.", "The remaining notes are on the crystal's structure and ground state.", "The gap in r²SCAN+rVV10 is typically 20 to 30% too narrow, by our tests."], "caution": "Some of these results are doubtful; see the notes after them.", "structure": {"cell": {"a": 4.565, "b": 13.162, "c": 17.715, "beta": 94.51}, "sites": [["Ba", "4e", 0, 0.075, 0.25], ["C", "8f", 0.0655, 0.4313, 0.1448], ["C", "8f", 0.0865, 0.2077, 0.0594], ["C", "8f", 0.1207, 0.3718, 0.4161], ["C", "8f", 0.2033, 0.3555, 0.9816], ["O", "4e", 0, 0.7257, 0.25], ["O", "8f", 0.0484, 0.1673, 0.3906], ["O", "8f", 0.0433, 0.4873, 0.8334], ["O", "8f", 0.1877, 0.1036, 0.8319], ["N", "8f", 0.0529, 0.3054, 0.0402], ["H", "8f", 0.0429, 0.3856, 0.938], ["H", "8f", 0.07, 0.2265, 0.7897], ["H", "8f", 0.1737, 0.0797, 0.9934], ["H", "8f", 0.2355, 0.4261, 0.4542], ["H", "8f", 0.2158, 0.1721, 0.6115]], "relaxed_in": "r²SCAN+rVV10", "starting_structure": "a measured one from the Crystallography Open Database"}, "values": {"sites": {"Ba": {"Vzz_1e21_V_per_m2": 5.62, "asymmetry": 0.16, "isotope": "137Ba", "quadrupole_coupling_size_MHz": 32.1, "highest_NQR_line_MHz": 16.1}, "C1": {"Vzz_1e21_V_per_m2": 3.73, "asymmetry": 0.13}, "C2": {"Vzz_1e21_V_per_m2": 3.23, "asymmetry": 0.43}, "C3": {"Vzz_1e21_V_per_m2": 3.15, "asymmetry": 0.39}, "C4": {"Vzz_1e21_V_per_m2": 2.99, "asymmetry": 0.43}, "O1": {"Vzz_1e21_V_per_m2": -13.3, "asymmetry": 0.82, "isotope": "17O", "quadrupole_coupling_size_MHz": 8.25, "highest_NQR_line_MHz": 2.25}, "O2": {"Vzz_1e21_V_per_m2": -14.0, "asymmetry": 0.49, "isotope": "17O", "quadrupole_coupling_size_MHz": 8.64, "highest_NQR_line_MHz": 2.48}, "O3": {"Vzz_1e21_V_per_m2": -12.9, "asymmetry": 0.5, "isotope": "17O", "quadrupole_coupling_size_MHz": 7.99, "highest_NQR_line_MHz": 2.29}, "O4": {"Vzz_1e21_V_per_m2": -12.5, "asymmetry": 0.49, "isotope": "17O", "quadrupole_coupling_size_MHz": 7.75, "highest_NQR_line_MHz": 2.23}, "N": {"Vzz_1e21_V_per_m2": -8.31, "asymmetry": 0.09, "Vzz_axis": "at 88° to its shortest bond (to C)", "isotope": "14N", "quadrupole_coupling_size_MHz": 4.11, "highest_NQR_line_MHz": 3.17}, "H1": {"Vzz_1e21_V_per_m2": 2.5, "asymmetry": 0.05, "isotope": "2H", "quadrupole_coupling_size_MHz": 0.173, "highest_NQR_line_MHz": 0.132}, "H2": {"Vzz_1e21_V_per_m2": 3.63, "asymmetry": 0.11, "isotope": "2H", "quadrupole_coupling_size_MHz": 0.251, "highest_NQR_line_MHz": 0.195}, "H3": {"Vzz_1e21_V_per_m2": 2.68, "asymmetry": 0.07, "isotope": "2H", "quadrupole_coupling_size_MHz": 0.185, "highest_NQR_line_MHz": 0.142}, "H4": {"Vzz_1e21_V_per_m2": 2.8, "asymmetry": 0.06, "isotope": "2H", "quadrupole_coupling_size_MHz": 0.193, "highest_NQR_line_MHz": 0.148}, "H5": {"Vzz_1e21_V_per_m2": 2.7, "asymmetry": 0.05, "isotope": "2H", "quadrupole_coupling_size_MHz": 0.186, "highest_NQR_line_MHz": 0.142}}}, "ground_state": {"method": "r²SCAN+rVV10", "program": "dft", "energy_above_hull_meV_per_atom": 149, "magnetic_order": "none"}, "notes_on_the_results": {"notes": ["Among the atoms of N, Vzz lies along 2 different directions.", "By Löwdin's projections, N's p orbital along the axis of Vzz holds 1.56 electrons, and the two across it 1.18 each on average. These counts move charge from anions to cations, so they compare only between sites with like neighbours, and to about 0.03 electron. In our tests such counts followed large changes of a gradient, but not always those of about 10%.", "Where the asymmetry is near 1, Vzz's sign and axis say little."]}, "run_times": {"this_property": ["r²SCAN+rVV10 single point with electric field gradients (56 atoms, 90 k-points): 28 s on 16 vCPUs (AMD EPYC).", "r²SCAN+rVV10 single point (56 atoms, 90 k-points): 38 s on 16 vCPUs (AMD EPYC).", "Together these used 18 vCPU-minutes."]}}